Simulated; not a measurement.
{"formula": "Lu3SnC", "space_group": "Pm-3m", "property": "optical response and colour of a metal", "method": {"name": "r²SCAN", "program": "dft", "known_error": "In our tests on 21 metals, its reflectance near 633 nm missed the measured one by 4 percentage points in the median, but by 19 to 28 in copper, TiN and AuAl₂, and in an earlier test by 38 in VN."}, "notes": ["The spectrum is that of independent particles, without local fields or spin–orbit coupling. The free electrons' damping isn't calculated, but taken as 0.1 eV. The transitions between bands are smeared by 0.1 eV, and their lifetimes, which would smooth peaks and dips, are left out.", "A reflectance is a flat surface's at normal incidence, and the colour is that of its mirror reflection in daylight. They and ε are means over polarisations. The film is free-standing and has that mean ε, and the sunlight is AM1.5G. The sphere is far smaller than the wavelength, and a value for a range is a mean over photon energy.", "The lowest plasmon is taken as the first energy at which ε₁ rises through zero with an ε₂ under 2, or under 5 if that zero is sharp. The strongest peak of energy loss can lie far higher. Over 8 eV ε₁ often grazes zero, so the plasmon can be many eV wide, and another zero could have counted. Its energy hasn't been tested against measurement."], "values": {"unscreened_plasma_energy_of_free_electrons_eV": 3.44, "lowest_plasmon_eV": 15.19, "interband_onset_eV": null, "reflectance_percent": {"450 nm": 40, "550 nm": 47, "633 nm": 44, "650 nm": 44}, "permittivity_at_633_nm": {"ε1": 9.5, "ε2": 15}, "interband_ε2": {"0.5 eV": 0.59, "0.75 eV": 3.1, "1 eV": 7.0, "1.25 eV": 15, "1.5 eV": 15, "2 eV": 15, "3 eV": 11, "5 eV": 5.2}, "colour_CIELAB": {"L*": 73, "a*": -3, "b*": 5, "C*": 6}, "sunlight_absorbed_by_an_opaque_piece_percent": 56, "daylight_through_a_10_nm_film_percent": 27, "absorption_of_a_small_sphere_in_water_um2_per_um3": {"400 to 700 nm": 13, "700 to 1350 nm": 4.2}, "mean_interband_ε2_from_800_to_2500_nm": 8.6}, "structure": {"cell": {"a": 4.726}, "sites": [["Lu", "3c", 0, 0.5, 0.5], ["Sn", "1a", 0, 0, 0], ["C", "1b", 0.5, 0.5, 0.5]], "relaxed_in": "r²SCAN", "starting_structure": "a calculated one from the Materials Project"}, "ground_state": {"method": "r²SCAN", "program": "dft", "energy_above_hull_meV_per_atom": 0, "magnetic_order": "none"}, "notes_on_the_results": {"notes": ["The mean ε₁ first rises through zero at 0.72 eV, but with an ε₂ of 6.0 that is too damped to count as a plasmon. The lowest zero that is sharp, or has little loss, is the plasmon at 15.19 eV.", "Up to 8 eV, the mean ε₂ of the transitions between bands has local peaks of 17 at 2.2 eV, 26 at 3.7 eV and 7.6 at 5.4 eV. It is already over 1 at 0.3 eV, the lowest energy that is looked at, so no onset is given. A clear window, in which it stays under 1 just above the plasmon, is looked for only where the plasmon lies under 5 eV.", "Between 0.5 and 5 eV, a small sphere of it in water absorbs with its most prominent peak at 4.83 eV, where its cross-section for each volume is 111 μm² per μm³ and ε is −3.4 + 4.7i. The sphere's plasmon needs ε₁ near −3.5 and a small ε₂."]}, "run_times": {"this_property": ["r²SCAN single point with independent-particle optics (5 atoms, 9×9×9 k-mesh, 46 empty bands): 2.2 min on 4 vCPUs (AMD EPYC)."]}}